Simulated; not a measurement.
{"formula": "LaNi2Si2", "space_group": "P4/nmm", "property": "plasma frequency and Fermi velocity", "method": {"name": "r²SCAN", "program": "The DFT code and BoltzTraP2 26.3.1", "known_error": "In our tests on 28 metals, its plasma frequencies missed the measured ones by 13% in the median and were mostly too high, most of all in the magnets Fe and FeSn, at 1.7 and 2.6 times the measured."}, "notes": ["BoltzTraP2 interpolated the bands from 780 irreducible k-points. The sums over the Fermi surface are at 300 K, without spin–orbit coupling. The plasma frequency is Drude's, unscreened. All electrons are taken to have one mean free path λ, which isn't calculated. Correlations that make electrons heavier are left out."], "values": {"plasma_frequency_eV": 4.33, "rms_fermi_velocity_1e5_m_per_s": 4.24, "resistivity_times_mean_free_path_1e-16_ohm_m2": 11.7, "lowest_plasma_frequency_eV": 2.81, "highest_plasma_frequency_eV": 4.92, "resistivity_times_mean_free_path_along_best_axis_1e-16_ohm_m2": 9.2, "resistivity_times_mean_free_path_along_worst_axis_1e-16_ohm_m2": 25.4}, "structure": {"origin_choice": 2, "cell": {"a": 4.07, "c": 9.712}, "sites": [["La", "2c", 0.25, 0.25, 0.2521], ["Ni", "2a", 0.75, 0.25, 0], ["Ni", "2c", 0.25, 0.25, 0.6212], ["Si", "2b", 0.75, 0.25, 0.5], ["Si", "2c", 0.25, 0.25, 0.8783]], "relaxed_in": "r²SCAN", "starting_structure": "a calculated one from the Alexandria database"}, "ground_state": {"method": "r²SCAN", "program": "dft", "energy_above_hull_meV_per_atom": 0, "magnetic_order": "none"}, "notes_on_the_results": {"notes": ["The plasma frequency is 4.92 eV in the ab plane and 2.81 along c, with a root mean square of 4.33. On their own k-mesh, these sums have 0.64 states per eV and atom at the Fermi level.", "The resistivity times λ is 9.20 × 10⁻¹⁶ Ω m² in the ab plane and 25.4 along c, with a harmonic mean of 11.7."]}, "run_times": {"this_property": ["r²SCAN single point with band energies (10 atoms, 294 k-points, bands at 56 k-points): 22 s on 4 vCPUs (Intel Xeon).", "r²SCAN single point with band energies, 6 runs (10 atoms, 294 k-points): from 10 s (bands at 320 k-points) to 39 s (bands at 780 k-points) on 16 vCPUs, summing to 1.8 min.", "BoltzTraP2, band interpolation and Boltzmann transport, 4 runs (10 atoms, 7 bands): from 5 s (56 irreducible k-points) to 8 s (780 irreducible k-points) on 4 vCPUs (AMD EPYC), summing to 23 s.", "Together these used 32 vCPU-minutes."]}}